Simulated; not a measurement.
{"formula": "KAu2", "space_group": "P6_3/mmc", "property": "relaxed structure and formation energy", "method": {"name": "r²SCAN", "program": "our DFT code", "known_error": "On alloys and other crystals with few anions or none in our tests, it missed measured formation enthalpies by 0.05 eV per atom and volumes by 1.5% on average. Its competing phases and elements may have used one too. Put on one zero, their energies agreed within 0.13 meV per atom in nine of ten, but about one magnetic run in fifty ended in another state."}, "notes": ["A learned potential took the relaxation's first steps, and DFT finished it. No distortion of lower symmetry was looked for, except any that an order of spins or orbitals brings, so the crystal may be unstable against one.", "The values with spin–orbit coupling rest on a further run, with no atom moved. All the others leave it out. In our tests on six compounds, our DFT code and VASP differed by 0.01 eV per atom on average in the coupling's effect on the formation energy.", "The hull is built from a list of measured and predicted phases of these elements, in the same method. Most of those were relaxed by a learned potential and then loosely by DFT, which in a few left the potential's cell as it was.", "In our tests the cohesive energies of 22 transition metals missed by 0.4 eV per atom on average, and a compound carries its elements' errors in proportion.", "The states at the Fermi level are averaged over about 0.1 eV.", "A label such as Au1 counts that element's sites, in the structure's order.", "The formation energy is relative to bcc K and fcc Au."], "values": {"formation_energy_eV_per_atom": -0.335, "energy_above_hull_meV_per_atom": 0, "cohesive_energy_eV_per_atom": 2.9, "band_gap_eV": 0.0, "states_at_fermi_level_per_eV_per_atom": 0.22, "unenhanced_sommerfeld_coefficient_mJ_per_K2_per_mol_of_atoms": 0.52, "density_g_per_cm3": 10.53, "volume_Å3_per_atom": 22.77, "magnetic_order": "none", "formation_energy_with_spin_orbit_eV_per_atom": -0.321, "band_gap_with_spin_orbit_eV": 0.0, "states_at_fermi_level_with_spin_orbit_per_eV_per_atom": 0.23, "dimensions_of_bonding": 3, "is_polar": false, "nearest_neighbours_Å": {"Au–Au": 2.82, "K–Au": 3.32}, "neighbours": {"K": "12 Au (3 at 3.32, 6 at 3.39 and 3 at 3.47 Å) and 4 K (3 at 3.48 and 1 at 3.73 Å)", "Au1": "6 Au at 2.96 Å and 6 K at 3.32 Å [icosahedron]", "Au2": "6 Au (2 at 2.82, 2 at 2.84 and 2 at 2.96 Å) and 6 K (4 at 3.39 and 2 at 3.47 Å) [icosahedron]"}, "lowest_mixture_of_other_formulas": [{"formula": "K2Au3", "space_group": "Immm", "share_of_atoms": 0.714, "formation_energy_eV_per_atom": -0.369, "structure_is_from": "the Materials Project"}, {"formula": "KAu5", "space_group": "P6/mmm", "share_of_atoms": 0.286, "formation_energy_eV_per_atom": -0.247, "structure_is_from": "the Materials Project"}], "energy_above_that_mixture_meV_per_atom": -1}, "measured": ["Measured at an unlisted temperature: a = 5.623 Å and c = 9.791 Å (Acta Crystallographica C 44, 1485, 1988; COD 2018869). The relaxed volume is 1.9% larger. In the measured cell, the relaxed fractional coordinates put every atom within 0.01 Å of its measured place.", "Measured: volume 22.34 Å³/atom (diffraction)."], "structure": {"cell": {"a": 5.659, "c": 9.852}, "sites": [["K", "4f", "1/3", "2/3", 0.0605], ["Au", "2a", 0, 0, 0], ["Au", "6h", 0.833, 0.666, 0.25]], "relaxed_in": "r²SCAN", "before_relaxation": {"source": "a measured one from the Crystallography Open Database", "space_group": "P6_3/mmc", "cell": {"a": 5.623, "c": 9.791}, "sites": [["K", "4f", "1/3", "2/3", 0.061], ["Au", "2a", 0, 0, 0], ["Au", "6h", 0.833, 0.666, 0.25]]}}, "notes_on_the_results": {"notes": ["Another structure of this formula, one built by analogy with a form of NaAu₂, in space group Fd-3m, lies 9 meV per atom above the crystal.", "The relaxed crystal is itself among the listed phases, one from the Materials Project, and the Materials Project or the COD lists a sample in its space group.", "No lower state came from starting with parallel spins."]}, "run_times": {"relaxation_and_ground_state": ["Our DFT code, r²SCAN single point, 5 runs (12 atoms): from 11 s (48 k-points, spin-polarised) to 19 s (405 k-points) on 4 vCPUs (AMD EPYC), summing to 71 s.", "Our DFT code, r²SCAN relaxation, 2 runs (12 atoms, 4 steps): 10 s (196 k-points) and 12 s (405 k-points) on 16 vCPUs (AMD EPYC).", "Our DFT code, r²SCAN single point with band energies (12 atoms, 196 k-points, bands at 90 k-points): 11 s on 16 vCPUs (AMD EPYC).", "Our DFT code, r²SCAN single point with density of states (12 atoms, 75 k-points, 600-point k-mesh for the density of states): 19 s on 4 vCPUs (AMD EPYC).", "Our DFT code, r²SCAN+SOC single point with density of states (12 atoms, 75 k-points, 600-point k-mesh for the density of states): 17 s on 16 vCPUs (AMD EPYC).", "Together these used 19 vCPU-minutes."]}}